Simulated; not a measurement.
{"formula": "Ba4AuZn2", "space_group": "Cmcm", "property": "Bader charges", "method": {"name": "r²SCAN, with Bader's analysis of the density", "program": "our DFT code", "known_error": "In our tests on over 100 crystals, our DFT code's and VASP's mean charges of an element differed by 0.01 e in the median, and by about 0.3 e at most, in perchlorates, where our DFT code's match a calculation with all the electrons."}, "notes": ["Sites are numbered by element in the order of the structure's list, and are given only where an element's atoms differ by 0.05 e or more.", "A Bader charge is not an oxidation state: in a salt it's usually smaller, and in an alloy it also counts how the atoms share the space.", "Our own script averages the atoms' charges, and gives any maximum of the density on a bond between two like atoms of a non-metal or metalloid to those atoms.", "The values leave out spin–orbit coupling.", "The remaining notes are on the crystal's structure and ground state.", "r²SCAN can give a metal moments that are too large, or that the real one lacks, and can choose the wrong order."], "caution": "Some of these results are doubtful; see the notes after them.", "values": {"mean_charges_e": null}, "structure": {"cell": {"a": 4.462, "b": 12.471, "c": 21.6}, "sites": [["Ba", "4a", 0, 0, 0], ["Ba", "4c", 0, 0.4708, 0.25], ["Ba", "8f", 0, 0.266, 0.6369], ["Au", "4c", 0, 0.186, 0.25], ["Zn", "8f", 0, 0.2817, 0.0175]], "relaxed_in": "r²SCAN", "starting_structure": "a calculated one from the Alexandria database"}, "ground_state": {"method": "r²SCAN", "program": "our DFT code", "energy_above_hull_meV_per_atom": 54, "magnetic_order": "ferromagnetic", "kind_of_order_is_decided_in_this_method": false}, "notes_on_the_results": {"notes": ["A run for this analysis departs from the ground state's: a moment differs by 0.20 μB. So one of the two isn't converged, or they are in different states. For that reason its figures, which follow, don't count as the crystal's values.", "Bader charges, in e, as each element's mean: Ba +0.96, Au −1.84 and Zn −1.00.", "Where an element's atoms differ, their charges by site are: Ba1 +1.11, Ba2 +0.73 and Ba3 +1.00.", "The atoms' regions have mean volumes, in Å³, of: Ba 42.2, Au 55.1 and Zn 38.3.", "The remaining notes are on the crystal's structure and ground state.", "The magnetic order is undecided, since no order with opposed spins was tried."]}, "run_times": {"this_property": ["Our DFT code, r²SCAN single point with Bader charges, 2 runs (14 atoms, 160 k-points, spin-polarised): 4.2 to 5.0 min each on 16 vCPUs."]}}